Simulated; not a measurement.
{"title": "Diffusion of Ge through Ta₂AlC, by Al vacancies", "series": ["Ge in conducting carbides, on a metal's site", "Guests in Ta₂AlC, on the Al site"], "method": "Plane-wave PAW DFT in our DFT code, in a neutral periodic cell of the ideal crystal, of fixed size, at 0 K, with no zero-point energy or spin–orbit coupling. The learned potential PET-OMat-S 1.0 proposed starting structures, and gives none of the values. r²SCAN relaxed them with quicker settings: a 2×2×2 k-mesh, a smearing of 0.2 eV, coarser grids, larger cores for a host's late metals, and plane waves that fade out around 390 eV. r²SCAN's energies are single points at those structures, on a 6×6×5 mesh (interpolated from a coarser one) with that cutoff at 390 eV and a search for lower electronic and magnetic states, and are extrapolated from a smearing of 0.1 eV to none. PBEsol, RPBE and optB86b-vdW gave single points on the coarse mesh, with spin only where r²SCAN has moments and with those structures stretched to each one's own lattice, and take r²SCAN's correction for the mesh. Tantalum has 13 valence electrons.", "search": "The potential found 8 forms and tried 33 paths between them. r²SCAN then made 9 relaxations, screened the saddles that could matter by single points, and made 5 climbing-image elastic bands, from bent starts. No saddle's vibrations were calculated. The search allows one vacancy, within 6.1 Å of the guest, and at most one host atom on a wrong site, so it leaves out clusters of vacancies. This is diffusion through the perfect lattice, while in a real film grain boundaries are often much faster.", "definitions": "The migration barrier is the highest saddle of the lowest path found on which the guest can travel without end, over the defect's lowest form. The pair has to travel as a whole, so the vacancy must also get round the guest, or leave it and come back. A binding energy is positive where the two attract. The activation energies are the highest saddle over the lone guest on its site, with and without the cost of making the vacancy, and hold at low temperature while few guests are paired. But where a vacancy costs less than the binding energy, most guests on these sites are paired in equilibrium, so the one with equilibrium vacancies counts from the pair, and equals the migration barrier. Clusters aren't allowed for. A guest that prefers another sort of site has to pay that difference too. A removed host atom joins its own pure element (body-centred cubic Ta; face-centred cubic Al; diamond), so energies for different sites aren't for one equilibrium. A relaxation volume is by how much the defect would swell the crystal at a fixed shape (which the bulk modulus also assumes), and directions are on the conventional cell's three axes.", "known_errors": "Against measurements, the main method's activation energies with equilibrium vacancies, taken at a pure element's chemical potential or midway between the two and not at these records' narrower limits, were 51% off on average (2.25 eV, and at worst 101% too high, for Mo in MoSi₂) for 10 cases in TiC, ZrC, NbC, NiAl, MoSi₂, TiSi₂, CoSi₂ and TiN, and 9 were too high. That misses our mark for the values. The other functionals erred alike. The cell's size and the search's limits explain a part. The rest, which wasn't tested, is probably that real samples are off stoichiometry, and diffuse by clusters of defects or along boundaries. So diffusion in a real film may be many decades faster. The barrier wasn't checked apart from the other terms. In tests, a final mesh 1.6 times as dense moved 9 barriers by 0.01 eV on average (0.4% of their size, and 0.03 eV at most), and 21 vacancies' formation energies by 0.03 eV on average (1.4% of their size, and 0.13 eV at most). Cells of twice the size moved 14 barriers by 0.09 eV on average (3.0% of their size, and 0.39 eV at most), and 12 vacancies' formation energies by 0.07 eV on average (2.3% of their size, and 0.29 eV at most). VASP in our DFT code's place moved 7 barriers by 0.01 eV on average (0.3% of their size, and 0.02 eV at most), and 4 vacancies' formation energies by 0.01 eV on average (0.3% of their size, and 0.02 eV at most). The search can miss a lower path or form. Of 53 routes that a test searched again, twice as hard and with other potentials, 4 ended with a saddle or a resting form over 0.1 eV lower, and 2 with one that much higher, by up to 23% of the barrier. Binding energies are less sure in proportion. The denser mesh moved 7 of them by 0.03 eV on average (9% of their size, and 0.06 eV at most), and the larger cells moved 10 by 0.04 eV (10%, and 0.14 eV at most).", "host": {"name": "Ta₂AlC", "structure": "layered MAX phase", "space_group": "P6_3/mmc (194)", "r²SCAN lattice constants, Å": [3.076, 3.076, 13.93], "r²SCAN bulk modulus, GPa": 205, "supercell": "128 sites, at least 12.3 Å from their images", "formation energy, eV per atom": {"r²SCAN": -0.62, "PBEsol": -0.58, "RPBE": -0.56, "optB86b-vdW": -0.57}}, "values": {"migration barrier, eV": {"r²SCAN": 0.75, "PBEsol": 0.74, "RPBE": 0.7, "optB86b-vdW": 0.7}, "vacancy's formation energy, eV": {"against pure Al": {"r²SCAN": 2.94, "PBEsol": 3.01, "RPBE": 2.71, "optB86b-vdW": 2.92}}, "activation energy with equilibrium vacancies, eV": {"against pure Al": {"r²SCAN": 3.41, "PBEsol": 3.53, "RPBE": 3.19, "optB86b-vdW": 3.4}}, "binding energy of the lowest pair, eV": {"r²SCAN": 0.28, "PBEsol": 0.22, "RPBE": 0.22, "optB86b-vdW": 0.22}, "activation energy at a fixed concentration of vacancies, eV": {"r²SCAN": 0.47, "PBEsol": 0.52, "RPBE": 0.48, "optB86b-vdW": 0.49}, "r²SCAN binding energy of a pair 5.33 Å apart, partly with the quicker settings, eV": 0.11, "the path's highest hop that moves the guest": {"in which": "the guest moves 2.75 Å", "its top over the lowest pair, eV": {"r²SCAN": 0.4, "PBEsol": 0.48, "RPBE": 0.43, "optB86b-vdW": 0.45}}, "directions": "That barrier is for travel within the (0 0 1) plane or any equivalent. No way in all three dimensions was established. A vacancy that goes further than 6.1 Å from the guest wasn't tried, and might open more directions at that barrier.", "agreement": "r²SCAN, PBEsol, RPBE and optB86b-vdW put the migration barrier from 0.70 to 0.75 eV, a spread of 7% of r²SCAN's value."}, "rates": {"about": "Each is log₁₀ of a rate in s⁻¹, as ν exp(−E/kT) with that functional's energy. ν is 4 THz, the frequency in a sine-shaped well of the limiting hop's r²SCAN height, length and mass. That leaves out the entropy and the number of equivalent hops, which can add two or more decades, and an error of 0.1 eV is 0.75 decades at 400 °C.", "one pair's passages over the highest saddle": {"100 °C": {"r²SCAN": 2.5, "PBEsol": 2.6, "RPBE": 3.1, "optB86b-vdW": 3.1}, "400 °C": {"r²SCAN": 7.0, "PBEsol": 7.0, "RPBE": 7.4, "optB86b-vdW": 7.3}, "800 °C": {"r²SCAN": 9.1, "PBEsol": 9.1, "RPBE": 9.3, "optB86b-vdW": 9.3}}}, "the lowest form, in r²SCAN": {"form": "The guest is on a site of Al, 0.16 Å from its centre. Empty site: Al (2.9 Å from the guest).", "guest's nearest atoms' distances, Å": {"Ta": [2.74, 2.74, 2.83, 2.83, 2.91, 2.91], "Al": [3.01, 3.06, 3.19, 3.21, 3.3]}, "guest's moment, μB": 0.0, "relaxation volume, Å³": -2.8, "atoms around the guest (x y z from it, Å)": "Ta 1.44 0.75 -2.21; Ta 1.44 0.75 2.21; Ta -1.62 0.75 2.19; Ta -1.63 0.75 -2.19; Ta -0.10 -1.92 2.18; Ta -0.10 -1.92 -2.18; Al 3.01 -0.12 0.00; Al -1.58 2.62 0.00; Al 1.48 -2.83 0.00; Al -3.21 -0.15 0.00; Al -1.68 -2.84 0.00"}, "the highest saddle, in r²SCAN": {"on a hop in which": "an atom of Al moves 2.9 Å", "that atom's nearest atoms' distances, Å": {"Al": [2.6, 2.86], "Ta": [2.65, 2.65, 2.93, 2.93, 3.12, 3.12]}, "guest's nearest atoms' distances, Å": {"Ta": [2.78, 2.78, 2.8, 2.8, 2.87, 2.87], "Al": [3.09, 3.17, 3.19, 3.19, 3.23]}, "guest's moment, μB": 0.0, "relaxation volume, Å³": -0.7, "atoms around the guest (x y z from it, Å)": "Ta 1.53 0.81 -2.17; Ta 1.53 0.81 2.17; Ta -1.55 0.81 -2.19; Ta -1.55 0.81 2.19; Ta -0.02 -1.86 -2.19; Ta -0.02 -1.86 2.19; Al -1.52 2.69 0.00; Al -3.17 -0.07 0.00; Al 1.53 -2.79 0.00; Al 3.18 -0.33 0.00; Al -1.61 -2.80 0.00"}, "path": {"about": "Energies here are r²SCAN's with the quicker settings, over form A, which is the lowest with the final ones. These hops can be repeated without end, and each round advances the guest by 2.66 Å along [1 2 0] on average.", "forms": {"A": {"energy, eV": 0.0, "form": "The guest is on a site of Al, 0.16 Å from its centre. Empty site: Al (2.9 Å from the guest)."}, "B": {"energy, eV": 0.2, "form": "The guest is on a site of Al, 0.03 Å from its centre. Empty site: Al (5.3 Å from the guest)."}, "C": {"energy, eV": 0.17, "form": "The guest is on a site of Al, 0.03 Å from its centre. Empty site: Al (5.3 Å from the guest)."}}, "hops": [{"from": "A", "to": "B", "in which": "an atom of Al moves 2.9 Å", "top, eV": 0.76}, {"from": "B", "to": "A", "in which": "an atom of Al moves 2.9 Å", "top, eV": 0.76}, {"from": "A", "to": "C", "in which": "an atom of Al moves 2.84 Å", "top, eV": 0.65}, {"from": "C", "to": "A", "in which": "an atom of Al moves 2.84 Å", "top, eV": 0.65}, {"from": "A", "to": "A", "in which": "the guest moves 2.75 Å", "top, eV": 0.4}]}, "run_times": ["r²SCAN relaxation of the perfect supercell, in our DFT code (128 atoms): 80 s on 16 vCPUs (AMD EPYC).", "r²SCAN single points at the full cutoff, on the fine mesh with a search for lower electronic states, and on the coarse mesh, in our DFT code, 2 runs (127 to 128 atoms): 468 to 488 s each on 32 vCPUs (AMD EPYC).", "single points in PBEsol, RPBE, optB86b-vdW, in our DFT code, 2 runs (127 to 128 atoms): 179 to 204 s each on 8 vCPUs (AMD EPYC, Intel Xeon).", "relaxations of a reference crystal or molecule in each functional, in our DFT code, 10 runs (1 to 8 atoms): 4 to 43 s each on 8 vCPUs (AMD EPYC, Intel Xeon).", "a search for forms and paths with the learned potential PET-OMat-S 1.0, which only proposes structures (127 atoms): 341 s on 8 vCPUs (Intel Xeon).", "a stretch of the search for the lowest path, which is many r²SCAN relaxations and elastic bands, in our DFT code (127 atoms): 99 s on one H100.", "r²SCAN single points at the full cutoff, on the fine mesh with a search for lower electronic states, and on the coarse mesh, in our DFT code, 6 runs (127 to 128 atoms): 31 to 36 s each on one H100.", "single points in PBEsol, RPBE, optB86b-vdW, in our DFT code, 2 runs (127 to 128 atoms): 10 to 36 s each on one H100.", "a search for single sites' forms with the learned potential PET-OMat-S 1.0, which only proposes structures, 2 runs (127 to 128 atoms): 55 to 206 s each on 4 vCPUs (AMD EPYC, Intel Xeon).", "r²SCAN relaxations of one site, in our DFT code, 2 runs (127 to 128 atoms): 80 to 257 s each on 8 vCPUs (AMD EPYC, AMD EPYC 9755)."]}